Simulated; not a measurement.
{"formula": "BN", "crystal": "cubic BN", "space_group": "F-43m", "property": "how much a point defect lowers the lattice thermal conductivity", "of": {"defect": "Ti on B's site", "site": "4a (0, 0, 0)", "charge": 0, "unpaired_electrons": 1, "masses_amu": {"Ti": 47.9, "B": 10.8}, "1e20_per_cm3_as_percent_of_the_atoms": 0.059}, "method": {"programs": "VASP 6.6.1, with our own scripts for the relaxations and force constants", "steps": ["The defect's spin and starting structure were taken from a separate search of ours in VASP, among several structures. By that search's energies in r²SCAN, set against HSE06's band edges, this is its stable charge for Fermi levels from 3.65 to 5.56 eV above the valence-band top, in a gap of 5.79 eV.", "The aim was to relax it in r²SCAN in supercells of 64 and 216 sites, and in HSE06 and PBEsol in 64, and to take its force constants from moving the nearby atoms by ±0.02 Å, for its scattering of phonons. The runs have a cutoff of 420 eV and one k-point, away from Γ, but for r²SCAN's relaxation in the small supercell, which has 4 symmetric ones."], "sites_in_the_supercells": {"small": 64, "large": 216}}, "no_result": "Its force constants in r²SCAN, in the small supercell, leave one distortion unstable, but relaxing along that gained under 1 meV. So either its well is too flat for these force constants to resolve, or the single k-point has softened it, and no harmonic scattering rates can be given.", "structure": {"host": {"cell_in_Å": {"r²SCAN": {"a": 3.613}, "HSE06": {"a": 3.597}, "PBEsol": {"a": 3.607}}, "sites_in_r²SCAN": [["B", "4a", 0.0, 0.0, 0.0], ["N", "4c", 0.25, 0.25, 0.25]], "starting_structure": "a measured one from the Crystallography Open Database"}}, "run_times": ["r²SCAN relaxation in VASP, 2 runs (64 atoms): 384 to 705 s each on 32 vCPUs (Intel Xeon).", "r²SCAN relaxation in VASP, 2 runs (64 atoms): 61 to 80 s each on 16 vCPUs (AMD EPYC).", "r²SCAN force constants in VASP, 3 runs (64 atoms): 349 to 2,425 s each on 16 vCPUs (AMD EPYC, Intel Xeon).", "the change in the force constants, and the supercell's stability, 2 runs: 2 s each on 4 vCPUs (AMD EPYC)."]}